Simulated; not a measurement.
{"formula": "BaMg5Cu2", "space_group": "Immm", "property": "orbital make-up of the electronic states", "method": {"name": "r²SCAN, with Löwdin's projections of the states", "program": "our DFT code", "known_error": "In our tests on 61 crystals, our DFT code and VASP agreed within 0.05 eV on a centre and 1 point on a share nine times in ten, but another choice of orbitals often changes a share by 10 to 60% of itself, and typically moves a centre by 0.1 eV, or by 0.3 for an early metal's d and 0.7 for a metal's p."}, "notes": ["Our DFT code projects the states on free atoms' orbitals, made orthogonal by Löwdin's method, and our own script averages over energy, so counts and shares are approximate.", "A shell's centre is the mean energy of the middle 80% of its filled states, over all its element's atoms, and its marks are the means around their 10% and 90% points. Its count includes its share of the bonds, so a formally empty shell has one too.", "Energies are from the Fermi level, and states are counted down to −12 eV, or −17 for Ba 5p. A shell may have gaps between its marks, so its centre is a mean and needn't be a level. Weight in a distant band can pull a mark far out, and the centre too.", "Densities of states are of both spins, and are converged to about 5%, except beside narrow peaks and in dips. Those at the Fermi level are averaged over about 0.1 eV, so beside a steep edge they take in its tail.", "The empty d shell of Ba is projected on for the shares, and not for the counts.", "The d shell of Ba is wide enough to take in part of the neighbours' states, so its weight at the Fermi level can be too high.", "These states are calculated without spin–orbit coupling, which would split Ba 5p."], "caution": "Some of these results are doubtful; see the notes after them.", "structure": {"cell": {"a": 4.338, "b": 8.167, "c": 10.705}, "sites": [["Ba", "2a", 0, 0, 0], ["Mg", "2d", 0.5, 0, 0.5], ["Mg", "8l", 0, 0.1846, 0.3359], ["Cu", "4j", 0.5, 0, 0.2552]], "relaxed_in": "r²SCAN", "starting_structure": "a calculated one from the Alexandria database"}, "values": {"filled_shells": {"Ba 5p": {"electrons_per_atom": 6.0, "centre_eV": -13.75, "lower_mark_eV": -13.9, "upper_mark_eV": -13.6}, "Cu 3d": {"electrons_per_atom": 9.9, "centre_eV": -3.05, "lower_mark_eV": -3.3, "upper_mark_eV": -2.7}}, "states_at_the_fermi_level_per_eV_per_atom": 0.68, "mean_states_per_eV_per_atom_in_ranges_from_the_fermi_level": {"−1.5 to 0 eV": 0.45, "−0.3 to 0 eV": 0.57, "0 to 0.3 eV": 0.58, "0 to 1.5 eV": 0.44}, "shares_at_the_fermi_level_percent": {"Ba 5d": 29, "Cu 3d": 2, "the rest": 69}, "states_at_the_fermi_level_per_eV_per_atom_of_its_element": {"Ba 5d": 1.58, "Cu 3d": 0.057}}, "ground_state": {"method": "r²SCAN", "program": "our DFT code", "energy_above_hull_meV_per_atom": 50, "magnetic_order": "none"}, "notes_on_the_results": {"notes": ["Within 1.5 eV of the Fermi level the density of states, per eV and atom and averaged over about 0.1 eV, is highest (0.68) at the Fermi level. It stays above half of that from −1.38 to +0.97 eV. Within 1.5 eV of the Fermi level it is lowest (0.31) at the lower end of that range.", "The rest of the states lies in shells that aren't named, such as most elements' outer s, or in no orbital, as between the atoms. At the Fermi level it is so large that the named shells are a poor description. Most metals' empty p shells aren't projected on, so their neighbours' counts and shares take in part of that weight."]}, "run_times": {"this_property": ["Our DFT code, r²SCAN single point with density of states, 2 runs (8 atoms, 9×9×9 k-mesh, 17×17×17 k-mesh for the density of states): 39 s each on 16 vCPUs (AMD EPYC).", "Of these, the runs added for the analysis of the shells (methods run: r²SCAN) used 10 vCPU-minutes.", "Of these, the runs added for the analysis of the Fermi level (methods run: r²SCAN) used 10 vCPU-minutes.", "A calculation may also rest on runs that weren't added for it."]}}